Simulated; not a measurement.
{"formula": "Sm2GeB2O8", "space_group": "Pbcn", "property": "relaxed structure and formation energy", "method": {"name": "r²SCAN", "program": "our DFT code", "known_error": "On compounds of trivalent lanthanides with 4f in the core in our tests, it missed measured volumes by 1.5% and five formation enthalpies by 0.1 eV per atom on average. Its competing phases and elements may have used any of our builds. Put on one zero, their energies agreed within 0.13 meV per atom in nine of ten, but about one magnetic run in fifty ended in another state."}, "notes": ["A learned potential took the relaxation's first steps, and DFT finished it. No distortion of lower symmetry was looked for, except any that an order of spins or orbitals brings, so the crystal may be unstable against one.", "The hull is built from a list of measured and predicted phases of these elements, in the same method. Most of those were relaxed by a learned potential and then loosely by DFT, which in a few left the potential's cell as it was.", "A label such as O1 counts that element's sites, in the structure's order.", "Our list of phases has no other structure of this formula, so none was compared.", "Sm is calculated as trivalent, with its 4f electrons held in the core, so their moment and levels are left out. Its PAW file is pslibrary's, regenerated with an added f projector that was set by agreement with VASP.", "Holding 4f in the core leaves false steps in formation energy from one lanthanide to the next. In our tests against measurement, and relative to La₂O₃, the sesquioxides in plain r²SCAN are bound too weakly by 0.4 eV for each Pr, 0.25 for Nd and 0.1 for Sm, and too strongly by up to 0.1 for Tb to Er and 0.2 for Tm. Gd's and Lu's, with 4f in the valence, are 0.15 and 0.2 too weak on that scale. The steps are smaller in alloys. The energy above the hull mostly cancels these steps. A frozen 4f shell overstates the lanthanides' contraction. In our r²SCAN tests against measured cells, insulators' volumes were typically 2% too large with Pr or Nd and 1 to 2% too small with Dy to Tm, against 0.5% too large with Y, La or Lu. Sm's empty 4f level may really lie below the conduction band, and narrow the gap.", "The gap in r²SCAN is usually too narrow, unless a real 4f level lies inside it."], "structure": {"cell": {"a": 13.606, "b": 4.442, "c": 9.38}, "sites": [["Sm", "8d", 0.1404, 0.0422, 0.0259], ["Ge", "4c", 0, 0.5745, 0.25], ["B", "8d", 0.2002, 0.4682, 0.2964], ["O", "8d", 0.0045, 0.205, 0.9012], ["O", "8d", 0.1065, 0.3447, 0.2332], ["O", "8d", 0.1922, 0.4618, 0.4489], ["O", "8d", 0.2171, 0.2211, 0.7406]], "relaxed_in": "r²SCAN", "before_relaxation": {"source": "a measured one from the Crystallography Open Database", "space_group": "Pbcn", "cell": {"a": 13.606, "b": 4.451, "c": 9.367}, "sites": [["Sm", "8d", 0.1402, 0.0387, 0.0252], ["Ge", "4c", 0, 0.5743, 0.25], ["B", "8d", 0.2003, 0.4682, 0.2959], ["O", "8d", 0.0041, 0.2051, 0.9007], ["O", "8d", 0.1062, 0.3452, 0.2333], ["O", "8d", 0.1927, 0.4626, 0.4488], ["O", "8d", 0.2173, 0.2207, 0.74]]}}, "values": {"formation_energy_eV_per_atom": -3.0, "energy_above_hull_meV_per_atom": 0, "band_gap_eV": 5.5, "gap_is_direct": true, "least_direct_gap_eV": 5.5, "density_g_per_cm3": 6.13, "volume_Å3_per_atom": 10.9, "magnetic_order_without_4f_moments": "none", "dimensions_of_bonding": 3, "is_polar": false, "nearest_neighbours_Å": {"B–O": 1.44, "Ge–O": 1.72, "Sm–O": 2.3}, "neighbours": {"Sm": "7 O at 2.30 to 2.55 Å [2 more O at 2.98 to 2.99 Å]", "Ge": "4 O (2 at 1.72 and 2 at 1.78 Å) [GeO₄ tetrahedron]", "B": "4 O at 1.44 to 1.51 Å", "O1": "1 Ge at 1.72 Å and 2 Sm at 2.30 and 2.36 Å", "O2": "1 B at 1.51 Å, 1 Ge at 1.78 Å (B–O–Ge 116°) and 1 Sm at 2.41 Å", "O3": "1 B at 1.44 Å and 3 Sm (1 at 2.39, 1 at 2.42 and 1 at 2.46 Å)", "O4": "2 B at 1.49 and 1.50 Å (121° apart) and 1 Sm at 2.55 Å"}, "shortest_distances_of_other_pairs_Å": {"Sm–Ge": 3.52, "Sm–Sm": 3.72}, "lowest_mixture_of_other_formulas": [{"formula": "SmBO3", "space_group": "C2/c", "share_of_atoms": 0.769, "formation_energy_eV_per_atom": -3.336, "structure_is_by_analogy": true}, {"formula": "GeO2", "space_group": "P4_2/mnm", "share_of_atoms": 0.231, "formation_energy_eV_per_atom": -1.818, "structure_is_from": "the Materials Project"}], "energy_above_that_mixture_meV_per_atom": -14}, "measured": ["Measured at an unlisted temperature: a = 13.606 Å, b = 4.451 Å and c = 9.367 Å (Zhang et al., Dalton Transactions, 2010; COD 7025366). The relaxed volume is 0.1% smaller. In the measured cell, the relaxed fractional coordinates put every atom within 0.02 Å of its measured place.", "Measured: volume 10.91 Å³/atom (293 K, diffraction)."], "notes_on_the_results": {"notes": ["Through its 7 O, Sm shares edges with 3 Sm, and corners with 2 Sm, 3 Ge and 6 B. Through its 4 O, Ge shares corners with 6 Sm and 2 B. Through its 4 O, B shares corners with 6 Sm, 1 Ge and 2 B (B–O–B 121°).", "The formation energy is relative to rhombohedral Sm, diamond Ge, α-rhombohedral B and O₂ molecules.", "The relaxed crystal is itself among the listed phases, one from the Materials Project, and the Materials Project or the COD lists a sample in its space group.", "No moments survive from a start with parallel spins.", "The band gap is direct, at Γ."]}, "run_times": {"relaxation_and_ground_state": ["The learned potential PET-OMat, first guess at the structure, which DFT may not use (52 atoms): 19 s on 4 vCPUs (Intel Xeon).", "Our DFT code, r²SCAN single point, 2 runs (52 atoms): 23 s (16 k-points, spin-polarised) and 42 s (72 k-points) on 4 vCPUs (Intel Xeon 6975P-C).", "Our DFT code, r²SCAN relaxation (52 atoms, 16 k-points, 5 steps): 25 s on 4 vCPUs (Intel Xeon 6975P-C).", "Our DFT code, r²SCAN single point with band energies, 2 runs (52 atoms, 16 k-points): 31 s (bands at 20 k-points) and 1.7 min (bands at 60 k-points) on 4 vCPUs (Intel Xeon).", "Together these used 16 vCPU-minutes."]}}